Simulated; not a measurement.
{"formula": "NbW2Te2Se4", "space_group": "P3m1", "property": "magnetic ground state among collinear orders", "method": {"name": "r²SCAN+rVV10", "program": "dft", "known_error": "On metals with no moment on V to Ni or in an f shell in our tests, it told rightly whether a magnet has a net moment or is an antiferromagnet in 4 of 7, gave moments to 7 of 18 that have no magnetic order, and made weak magnets' moments several times too large. Its competing phases and elements may have used any of our builds. Put on one zero, their energies agreed within 0.13 meV per atom in nine of ten, but about one magnetic run in fifty ended in another state."}, "notes": ["The moments are spins alone, and a site's is that within a sphere whose radius is about 0.4 of its atom's shortest bond.", "A label such as Te1 counts that element's sites, in the structure's order.", "The values with spin–orbit coupling rest on a further run, with no atom moved and the spins started along c. All the others leave it out.", "The polarisation is averaged over about 0.1 eV.", "r²SCAN+rVV10 can give a metal moments that are too large, or that the real one lacks, and can choose the wrong order."], "caution": "Some of these results are doubtful; see the notes after them.", "structure": {"cell": {"a": 3.378, "c": 21.176}, "sites": [["Nb", "1a", 0, 0, 0], ["W", "1a", 0, 0, 0.3606], ["W", "1b", "1/3", "2/3", 0.6679], ["Te", "1b", "1/3", "2/3", 0.0938], ["Te", "1b", "1/3", "2/3", 0.9063], ["Se", "1a", 0, 0, 0.5905], ["Se", "1a", 0, 0, 0.7453], ["Se", "1b", "1/3", "2/3", 0.2832], ["Se", "1b", "1/3", "2/3", 0.438]], "relaxed_in": "r²SCAN+rVV10", "starting_structure": "a calculated one from the Alexandria database"}, "values": {"magnetic_order": "ferromagnetic", "kind_of_order_is_decided_in_this_method": false, "net_moment_μB_per_formula_unit": 0.85, "magnetisation_T": 0.048, "site_moments_μB": {"Nb": 0.35, "Te1": 0.09, "Te2": 0.09}, "spin_polarisation_at_fermi_level_percent": 17, "with_spin_orbit": {"sizes_of_spin_moments_μB": {"Nb": 0.33}, "net_spin_moment_μB_per_formula_unit": 0.83}, "without_it_on_the_same_k_points": {"sizes_of_spin_moments_μB": {"Nb": 0.38}, "net_spin_moment_μB_per_formula_unit": 0.91}, "list_of_orders": [{"order": "spins opposed in none of the Nb–Nb pairs at 5.85 Å and half at 21.18 Å", "energy_meV_per_magnetic_atom": 0.0}, {"order": "spins opposed in none of the Nb–Nb pairs at 5.85 Å and all at 21.18 Å", "energy_meV_per_magnetic_atom": 0.0}, {"order": "parallel spins", "energy_meV_per_magnetic_atom": 0}, {"order": "spins opposed in all of the Nb–Nb pairs at 5.85 Å and none at 21.18 Å (0.3 μB on only half of the Nb)", "energy_meV_per_magnetic_atom": 36}]}, "ground_state": {"method": "r²SCAN+rVV10", "program": "dft", "energy_above_hull_meV_per_atom": 77}, "notes_on_the_results": {"notes": ["By their coarse meshes of k-points, the list's energies can be several meV off.", "The magnetic order is undecided, since the lowest states are too close to rank with confidence. One of them has opposed spins and no net moment, and the values are for another.", "This is the lowest state found from seven collinear starts. The list's distances and energies, per Nb, are from rougher runs with fewer k-points, on the structure relaxed from parallel spins. With the full k-points, and relaxed only where that promised a gain, the best other state lies within 0.1 meV per Nb of it. The list leaves out the state without moments, which lies at +55.", "It isn't a half-metal: the majority spin has a gap of 0.67 eV, but the Fermi level lies 0.10 eV below it."]}}